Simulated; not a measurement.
{"formula": "K2MgSn2S6", "space_group": "C2/m", "property": "spin–orbit splittings at the band edges", "method": {"name": "r²SCAN with spin–orbit coupling", "program": "dft", "known_error": "In our tests on 11 semiconductors with no atom heavier than tellurium, r²SCAN's split-off energies were typically 5% under the measured ones (in Carrier and Wei, arXiv:cond-mat/0403409), while its gaps are usually too narrow, and its spin splittings have had only one test against measurement (Sakano et al., arXiv:1205.3005)."}, "notes": ["The bands, and so the gap, were made self-consistent with spin–orbit coupling, with no atom moved.", "The crystal has an inversion, which with time reversal keeps every level twofold, so no band's spins are split.", "Coordinates of k are in the reciprocal axes of the conventional cell.", "The remaining notes are on the crystal's structure and ground state.", "The gap in r²SCAN+rVV10 is typically 20 to 30% too narrow, by our tests."], "values": {"r²SCAN_gap_without_the_coupling_eV": 2.18, "r²SCAN_gap_with_the_coupling_eV": 2.18, "valence_top_at": "near k = (0.13, 0.41, −0.25)", "conduction_bottom_at": "zone-boundary point k = (0.5, 0.5, −0.5)", "valence_spin_splitting_meV": 0, "valence_spin_splitting_coefficient_α_eV_Å": 0, "conduction_spin_splitting_meV": 0, "conduction_spin_splitting_coefficient_α_eV_Å": 0}, "structure": {"cell": {"a": 6.476, "b": 11.207, "c": 7.758, "beta": 105.77}, "sites": [["K", "4g", 0, 0.163, 0], ["Mg", "2c", 0, 0, 0.5], ["Sn", "4h", 0, 0.3325, 0.5], ["S", "4i", 0.2797, 0, 0.3099], ["S", "8j", 0.2316, 0.1699, 0.6915]], "relaxed_in": "r²SCAN+rVV10", "starting_structure": "a guess, made by putting other elements into another crystal's structure, and relaxing or resizing it with learned potentials"}, "ground_state": {"method": "r²SCAN+rVV10", "program": "dft", "energy_above_hull_meV_per_atom": 0, "magnetic_order": "none"}, "notes_on_the_results": {"notes": ["Without the coupling, neither edge is a threefold level that lies clear of the other bands, so no split-off energy is given."]}, "run_times": {"this_property": ["r²SCAN single point, 2 runs (11 atoms): 11 s (36 k-points) and 33 s (180 k-points) on 4 vCPUs (Intel Xeon).", "r²SCAN single point with band energies (11 atoms, 36 k-points, bands at 85 k-points): 6 s on 16 vCPUs (AMD EPYC).", "r²SCAN single point with band energies, 2 runs (11 atoms, 36 k-points): 9 s (bands at 15 k-points) and 28 s (bands at 65 k-points) on 4 vCPUs.", "r²SCAN+SOC single point with band energies (11 atoms, 36 k-points, with a search for the band edges over many further k-points): 10 s on 16 vCPUs (AMD EPYC).", "Together these used 9.7 vCPU-minutes."]}}